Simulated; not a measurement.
{"formula": "Rb2S", "space_group": "Fm-3m", "property": "relaxed structure and ground state", "method": {"name": "PBE", "program": "dft", "in_general": "The crystal is relaxed with density functional theory in a plane-wave PAW code, using PBE, a GGA functional, with spin. DFT starts from a learned potential's guess (PET-MAD or PET-OMat) where that lies near the starting structure, and from the starting structure too where the guess goes far. A few collinear magnetic orders are tried wherever a moment survives, and the relaxation keeps the starting symmetry unless such an order lowers it. All this is at 0 K, for perfectly ordered crystals, without zero-point energy, spin–orbit coupling, a Hubbard U or long-range dispersion forces."}, "structure": {"cell": {"a": 7.833}, "sites": [["Rb", "8c", 0.25, 0.25, 0.25], ["S", "4a", 0, 0, 0]], "relaxed_in": "PBE", "starting_structure": "a measured one from the Crystallography Open Database", "before_relaxation": {"space_group": "Fm-3m", "cell": {"a": 7.65}, "sites": [["Rb", "8c", 0.25, 0.25, 0.25], ["S", "4a", 0, 0, 0]]}}, "values": {"volume_Å3_per_atom": 40.05, "density_g_per_cm3": 2.81, "formation_energy_eV_per_atom": -1.017, "band_gap_eV": 1.96, "least_direct_gap_eV": 2.31, "magnetic_order": "none"}, "measured": ["Measured at an unlisted temperature: a = 7.650 Å (Wyckoff, Crystal Structures, volume 1, 1963; COD 9009068). The relaxed volume is 7.3% larger."], "notes_on_the_results": {"notes": ["Relaxed Rb₂S: space group Fm-3m, 3 atoms in the primitive cell, 40.05 Å³ per atom, 2.81 g/cm³", "Neighbours: Rb has 4 S at 3.39 Å [RbS₄ tetrahedron]. S has 8 Rb at 3.39 Å [SRb₈ cube]. The shortest Rb–Rb distance is 3.92 Å.", "Formation energy: −1.017 eV per atom, from bcc Rb (space group Im-3m) and orthorhombic S₈ (space group Fddd).", "Magnetism: no moments survive from a start with parallel spins.", "Band gap (PBE): 1.96 eV, indirect, from X to Γ. The least direct gap is 2.31 eV, at Γ."]}, "run_times": {"this_calculation": ["PBE single point (3 atoms, 5×5×5 k-mesh, spin-polarised): 3 s on 4 vCPUs (AMD EPYC).", "PBE relaxation, 2 runs (3 atoms): 3 s (7×7×7 k-mesh, 2 steps) and 4 s (5×5×5 k-mesh, 4 steps) on 4 vCPUs (AMD EPYC).", "PBE single point with band energies, 2 runs (3 atoms, 4×4×4 k-mesh): 3 s (bands at 33 k-points) and 3 s (bands at 6 k-points) on 4 vCPUs (AMD EPYC).", "Together these used 64 vCPU-seconds."]}}